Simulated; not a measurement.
{"formula": "Y6Pt2In", "space_group": "Immm", "property": "electric field gradients and quadrupole couplings", "method": {"name": "r²SCAN", "program": "dft", "known_error": "These runs use's own PAW data, which differ from the ground state's."}, "notes": ["The gradients are for atoms at rest. Vzz is the tensor's principal value of largest size. A coupling is the size of eQVzz/h, for the isotope's tabulated quadrupole moment Q (Stone, IAEA, INDC(NDS)-0833, 2021). A site's number counts its element's sites in the structure's order.", "Spin–orbit coupling is left out, which can move the gradients at and beside Pt and In. In our tests it moved some heavy elements' by next to nothing, and Bi's in Bi₂Se₃ by over half."], "values": {"sites": {"Y1": {"Vzz_1e21_V_per_m2": 4.68, "asymmetry": 0.47}, "Y2": {"Vzz_1e21_V_per_m2": -1.81, "asymmetry": 0.22}, "Y3": {"Vzz_1e21_V_per_m2": -8.78, "asymmetry": 0.38}, "Pt1": {"Vzz_1e21_V_per_m2": 43.6, "asymmetry": 0.65, "Vzz_axis": "along c"}, "Pt2": {"Vzz_1e21_V_per_m2": -37.9, "asymmetry": 0.48, "Vzz_axis": "along b"}, "In1": {"Vzz_1e21_V_per_m2": 3.76, "asymmetry": 0.51, "isotope": "115In", "quadrupole_coupling_size_MHz": 70.2, "highest_NQR_line_MHz": 11.4}, "In2": {"Vzz_1e21_V_per_m2": 9.49, "asymmetry": 0.16, "isotope": "115In", "quadrupole_coupling_size_MHz": 177, "highest_NQR_line_MHz": 29.5}}}, "structure": {"cell": {"a": 9.469, "b": 9.792, "c": 10.465}, "sites": [["Y", "8l", 0, 0.2988, 0.2341], ["Y", "8m", 0.1963, 0, 0.1688], ["Y", "8n", 0.2933, 0.3187, 0], ["Pt", "4g", 0, 0.1603, 0], ["Pt", "4i", 0, 0, 0.364], ["In", "2b", 0, 0.5, 0.5], ["In", "2d", 0.5, 0, 0.5]], "relaxed_in": "r²SCAN", "starting_structure": "a calculated one from the Alexandria database"}, "ground_state": {"method": "r²SCAN", "program": "dft", "energy_above_hull_meV_per_atom": 22, "magnetic_order": "none"}, "notes_on_the_results": {"notes": ["By Löwdin's projections in the DFT code, Pt1's d orbitals hold 8.98 electrons, and dxy + dx²−y² − (dxz + dyz)/2 − dz² is +0.02, with z along the axis of Vzz; Pt2's d orbitals hold 8.99 electrons, and dxy + dx²−y² − (dxz + dyz)/2 − dz² is −0.01, with z along the axis of Vzz. These counts move charge from anions to cations, so they compare only between sites with like neighbours, and to about 0.03 electron. A positive imbalance makes Vzz more positive, but uneven p orbitals, which aren't counted, often outweigh it.", "The gradient at Pt1 and Pt2 is what is left of large parts that cancel.", "At Y1, Y2, Y3, In1 and In2, a coarser mesh of k-points may change the gradient by up to a quarter, or by 0.04 × 10²¹ V/m² where it is small.", "We haven't compared a gradient at Pt1 and Pt2 with measurement, so the known error doesn't cover it."]}, "run_times": {"this_property": ["r²SCAN single point with electric field gradients (18 atoms, 384 k-points): 98 s on 4 vCPUs (Intel Xeon).", "r²SCAN single point with electric field gradients on a coarser k-mesh as a check (18 atoms, 192 k-points): 2.1 min on 4 vCPUs (Intel Xeon).", "r²SCAN single point (18 atoms, 192 k-points): 27 s on 16 vCPUs (Intel Xeon).", "Together these used 22 vCPU-minutes."]}}